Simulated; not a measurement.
{"formula": "NaMg2TcN4", "space_group": "Pmn2_1", "property": "orbital make-up of the electronic states", "method": {"name": "r²SCAN, with Löwdin's projections of the states", "program": "our DFT code", "known_error": "In our tests on 61 crystals, our DFT code and VASP agreed within 0.05 eV on a centre and 1 point on a share nine times in ten, but another choice of orbitals often changes a share by 10 to 60% of itself, and typically moves a centre by 0.1 eV, or by 0.3 for an early metal's d and 0.7 for a metal's p."}, "notes": ["Our DFT code projects the states on free atoms' orbitals, made orthogonal by Löwdin's method, and our own script averages over energy, so counts and shares are approximate.", "A shell's centre is the mean energy of the middle 80% of its filled states, over all its element's atoms, and its marks are the means around their 10% and 90% points. Its count includes its share of the bonds, so a formally empty shell has one too.", "What a shell has below the lowest energy that is counted, as in the 2s bands of N, O and F, is left out, so its count can be short.", "Energies are from the valence-band top, and states are counted down to −12 eV. A shell may have gaps between its marks, so its centre is a mean and needn't be a level. Weight in a distant band can pull a mark far out, and the centre too.", "The shares of the highest filled and the lowest empty state are means over any states that are degenerate with them. Those within 0.3 eV can differ, since a flatter band nearby can outweigh that state.", "The rest of the states lies in shells that aren't named, such as most elements' outer s, or in no orbital, as between the atoms. Most metals' empty p shells aren't projected on, so their neighbours' counts and shares take in part of that weight.", "The remaining notes are on the crystal's structure and ground state.", "The gap in r²SCAN is typically 20 to 30% too narrow, by our tests."], "values": {"filled_shells": {"Tc 4d": {"electrons_per_atom": 4.5, "centre_eV": -4.11, "lower_mark_eV": -4.8, "upper_mark_eV": -3.2}, "N 2p": {"electrons_per_atom": 4.4, "centre_eV": -1.94, "lower_mark_eV": -4.4, "upper_mark_eV": -0.2}}, "shares_within_0.3_eV_of_the_valence_band_top_percent": {"N 2p": 96, "Tc 4d": 1, "the rest": 3}, "shares_within_0.3_eV_of_the_conduction_band_bottom_percent": {"Tc 4d": 49, "N 2p": 36, "the rest": 14}, "shares_of_the_highest_filled_state_percent": {"N 2p": 97, "the rest": 2}, "shares_of_the_lowest_empty_state_percent": {"Tc 4d": 52, "N 2p": 30, "the rest": 18}}, "structure": {"cell": {"a": 7.127, "b": 5.668, "c": 5.356}, "sites": [["Na", "2a", 0, 0.1695, 0], ["Mg", "4b", 0.2454, 0.3241, 0.4852], ["Tc", "2a", 0, 0.8123, 0.4762], ["N", "2a", 0, 0.1275, 0.5431], ["N", "2a", 0, 0.771, 0.1436], ["N", "4b", 0.2049, 0.6717, 0.6011]], "relaxed_in": "r²SCAN", "starting_structure": "a calculated one from the Alexandria database"}, "ground_state": {"method": "r²SCAN", "program": "our DFT code", "energy_above_hull_meV_per_atom": 0, "magnetic_order": "none"}, "run_times": {"this_property": ["Our DFT code, r²SCAN single point with density of states (16 atoms, 100 k-points, 880-point k-mesh for the density of states): 60 s on 16 vCPUs (Intel Xeon)."]}}